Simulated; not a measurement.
{"formula": "Na2Au2SeS", "space_group": "Amm2", "property": "band gap", "method": {"name": "HSE06, without phonons or spin–orbit coupling, but for the values that name the coupling", "program": "dft", "known_error": "In our tests on 150 semiconductors to which it gave 1 to 4 eV, HSE06 missed the measured gap by 0.3 eV on average, and was up to about 1 eV too narrow in ionic ones."}, "notes": ["HSE06's band edges were sought on its k-mesh, at points where the ground state's bands lie at or near their edges, and where its own levels pointed to a narrower gap. So a place that symmetry doesn't fix is usually taken from those bands, and is only rough.", "The change that spin–orbit coupling makes to the gap is from HSE06 made self-consistent with it.", "In our tests on 16 gaps under 4 eV, HSE06 with the coupling was 0.2 eV narrower than measured on average, and it can be 1 eV narrower in an ionic crystal.", "Coordinates of k are in the reciprocal axes of the conventional cell."], "values": {"band_gap_eV": 2.82, "gap_type": "indirect", "valence_top_at": "zone-boundary point k = (0, 0.5, 0.5)", "conduction_bottom_at": "near k = (0, 0, 0.1)", "least_direct_gap_eV": 3.05, "least_direct_gap_at": "near k = (0, 0, 0.1)", "band_gap_with_spin_orbit_eV": 2.73, "least_direct_gap_with_spin_orbit_eV": 2.96}, "structure": {"cell": {"a": 7.23, "b": 5.636, "c": 7.133}, "sites": [["Na", "2a", 0, 0, 0], ["Na", "2b", 0.5, 0, 0.263], ["Au", "4c", 0.2564, 0, 0.6401], ["Se", "2a", 0, 0, 0.419], ["S", "2b", 0.5, 0, 0.8504]], "relaxed_in": "r²SCAN", "starting_structure": "a calculated one from the Open Quantum Materials Database"}, "ground_state": {"method": "r²SCAN", "program": "dft", "energy_above_hull_meV_per_atom": 27, "band_gap_eV": 2.24, "band_gap_with_spin_orbit_eV": 2.16, "magnetic_order": "none"}, "run_times": {"this_property": ["HSE06 single point with band energies, 2 runs (6 atoms): 12 s (32 k-points, bands at 2 k-points) and 27 s (64 k-points, bands at 6 k-points) on 16 vCPUs (Intel Xeon).", "HSE06+SOC single point with band energies (6 atoms, 32 k-points, bands at 2 k-points): 1.8 min on 16 vCPUs (Intel Xeon).", "Together these used 39 vCPU-minutes."]}}